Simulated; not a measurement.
{"material": "amorphous La₄₈Ba₂₄Al₁₇Ti₁₁ oxide", "family": "optical oxide films and glasses", "design": {"base": "La", "second": "Ba", "second_percent": 24, "third": "Al", "third_percent": 17, "fourth": "Ti", "fourth_percent": 11}, "nominal_atomic_percent": {"Al": 6.98, "Ba": 9.86, "La": 19.71, "O": 58.93, "Ti": 4.52}, "method": "One cell of this glass, which learned potentials quenched from the melt and DFT then relaxed. One cell's values scatter about the glass's. Springs kept the hot anions from pairing. So fast a quench leaves more disorder than a real glass has, and the composition may really crystallise or unmix. VASP then calculated the cells in r²SCAN+rVV10 at one k-point, without spin. A cell counts as relaxed if no force is over 0.15 eV/Å. A learned potential proposes how the ions follow a strain or a field, and directions in which it slides are pinned. That can leave one cell's modulus a fifth too high. The moduli are Voigt's averages, an upper bound. Neighbours are counted within 1.32 times the cation's usual distance to its three nearest anions, and their means are over the cations. The mean bond length averages each kind of bond's median. The formation energy is from the elements' crystals and molecules, whose runs had their own cutoff and k-meshes, with no correction. The electrons' responses are plain r²SCAN's. The spectrum is of independent electrons on a finer mesh, with the empty bands raised by HSE06's shift. Tauc's line is fitted where α is 30,000 to 200,000 per cm, and no gap is given where it ends well below the cells' lowest transitions. The index is at 633 nm, from ε∞ in a finite field, with that spectrum's dispersion.", "check_against_measurements": {"summary": "Against measurements on dense films and bulk glasses of oxides and oxynitrides, this method's mean error, and its root-mean-square error in a change, were: density 1% low and 5% (45 cases); Young's modulus 18% low and 21% (29 cases); index 1% high and 3% (34 cases); dielectric constant κ 3% low and 37% (76 cases); Tauc gap 13% low and 23% (31 cases, and 1 with no value). Over amorphous materials of all sorts, they were 1% high and 2% for 50 bond lengths, and 1% high and 13% for 53 coordination numbers. No formation energy or thermal conductivity was compared.", "properties": {"density": {"bar": "met", "least_change_taken_as_resolved": "12%"}, "Young's modulus": {"bar": "missed, with an error in a change of 21% (23% among films), against a bar of 11% and 64% for predicting no change", "least_change_taken_as_resolved": "26%"}, "refractive index": {"bar": "missed, with an error in a change of 4.1% among films, against a bar of 3.5% and 19% for predicting no change", "least_change_taken_as_resolved": "7%"}, "dielectric constant κ": {"bar": "missed, with an error in a change of 37% (45% among films), against a bar of 15% and 90% for predicting no change", "least_change_taken_as_resolved": "57%"}, "Tauc gap": {"bar": "missed, with an error in a change of 23%, against a bar of 9% and 39% for predicting no change", "least_change_taken_as_resolved": "26%"}, "mean bond length": {"bar": "missed, with an error in a change of 2.7% among films, against a bar of 2% and 22% for predicting no change", "least_change_taken_as_resolved": "4%"}, "mean coordination number": {"bar": "missed, with an error in a change of 13% (15% among films), against a bar of 10% and 69% for predicting no change", "least_change_taken_as_resolved": "17%"}}}, "known_limit": "In the comparison with measurements, five of nine films with much La or Zr had a calculated κ of 1.6 to 1.8 times the measured one, though two of LaLuO₃ had a third too little. So a rise in κ that comes from adding either may not be real.", "atoms_in_the_cell": {"Al": 7, "Ba": 10, "La": 19, "O": 57, "Ti": 4}, "density_g_per_cm3": 5.271, "youngs_modulus_gpa": 59.433, "mean_coordination": 5.775, "mean_bond_length_angstrom": 2.392, "formation_energy_ev_per_atom": -3.43, "bulk_modulus_gpa": 65.371, "shear_modulus_gpa": 22.037, "failures": [], "structure_from_the_learned_potential": {"cubic_cell_side_angstrom": 11.856, "positions_angstrom": {"Al": [[0.039, 6.98, 1.149], [7.258, 5.125, 4.239], [7.364, 1.845, 8.986], [4.662, 1.205, 8.036], [11.495, 10.286, 1.787], [4.897, 0.473, 2.396], [5.705, 4.84, 9.812]], "Ba": [[0.688, 7.483, 9.211], [10.565, 3.855, 3.365], [3.635, 3.347, 5.066], [7.036, 1.237, 5.206], [8.935, 6.419, 9.158], [2.129, 1.108, 11.241], [10.814, 3.49, 7.314], [0.836, 8.029, 4.955], [2.776, 9.549, 0.974], [8.237, 5.487, 0.937]], "La": [[11.708, 4.245, 11.319], [7.081, 10.302, 8.084], [4.799, 6.744, 3.214], [5.434, 3.344, 1.375], [1.661, 0.733, 7.284], [2.42, 3.931, 8.732], [6.954, 4.1, 7.047], [10.726, 11.355, 5.243], [5.262, 7.335, 6.987], [8.864, 0.731, 2.256], [3.222, 5.989, 11.577], [9.298, 9.281, 11.475], [10.66, 0.016, 9.169], [3.224, 9.881, 8.977], [1.367, 0.758, 3.141], [5.724, 8.331, 10.993], [6.164, 0.176, 11.429], [4.021, 10.411, 5.291], [7.647, 9.173, 4.749]], "O": [[2.819, 5.836, 4.454], [4.067, 5.363, 9.337], [5.851, 5.385, 5.349], [0.833, 6.467, 11.523], [3.005, 8.054, 10.431], [9.927, 8.613, 5.43], [6.416, 5.126, 2.689], [1.86, 11.824, 5.144], [3.316, 1.773, 9.009], [3.532, 4.923, 1.968], [5.646, 5.094, 11.54], [5.325, 8.394, 4.681], [5.15, 2.375, 6.825], [7.953, 7.516, 11.45], [4.4, 10.51, 11.04], [2.106, 3.773, 11.118], [1.35, 3.516, 3.19], [10.197, 9.083, 9.333], [10.902, 2.032, 10.352], [6.271, 10.752, 5.894], [1.27, 6.788, 2.409], [5.38, 8.852, 8.756], [9.916, 10.901, 1.214], [7.467, 8.28, 6.896], [8.402, 1.064, 10.185], [10.102, 2.598, 1.016], [9.279, 10.668, 7.274], [4.378, 1.271, 0.851], [3.214, 8.701, 6.803], [8.231, 2.199, 7.531], [1.638, 3.002, 6.778], [11.203, 0.928, 7.217], [7.306, 10.122, 10.669], [5.072, 1.916, 3.414], [9.189, 4.185, 10.692], [10.62, 7.205, 7.395], [3.67, 11.215, 2.954], [10.728, 5.698, 1.331], [8.055, 3.606, 4.521], [6.096, 0.605, 8.885], [1.147, 11.404, 9.358], [6.403, 3.271, 9.393], [0.047, 9.727, 7.044], [0.25, 4.903, 9.093], [0.065, 10.193, 3.483], [6.507, 11.697, 1.961], [4.544, 7.675, 1.131], [8.304, 6.567, 4.317], [11.464, 8.682, 0.989], [8.681, 11.304, 4.185], [3.937, 11.578, 7.37], [0.899, 11.389, 1.191], [11.094, 5.869, 4.991], [7.504, 2.309, 0.553], [10.952, 1.215, 3.647], [8.935, 5.297, 6.801], [6.552, 5.88, 8.654]], "Ti": [[9.679, 6.611, 5.718], [2.041, 5.183, 2.98], [10.3, 9.067, 7.339], [9.178, 2.486, 11.294]]}}, "structure_relaxed_by_dft": {"cubic_cell_side_angstrom": 11.867, "positions_angstrom": {"Al": [[0.052, 6.997, 1.076], [7.267, 5.108, 4.267], [7.351, 1.849, 9.017], [4.662, 1.201, 8.053], [11.51, 10.305, 1.789], [4.904, 0.466, 2.42], [5.681, 4.841, 9.822]], "Ba": [[0.781, 7.443, 9.048], [10.582, 3.862, 3.345], [3.642, 3.359, 5.077], [7.041, 1.23, 5.241], [8.949, 6.432, 9.153], [2.114, 1.1, 11.267], [10.882, 3.551, 7.141], [0.807, 8.061, 4.93], [2.807, 9.546, 1.03], [8.255, 5.444, 0.949]], "La": [[11.676, 4.269, 11.262], [7.131, 10.316, 8.151], [4.825, 6.728, 3.231], [5.43, 3.343, 1.373], [1.661, 0.722, 7.294], [2.421, 3.891, 8.765], [6.978, 4.094, 7.08], [10.734, 11.381, 5.237], [5.297, 7.351, 7.035], [8.868, 0.739, 2.258], [3.182, 6.003, 11.606], [9.347, 9.269, 11.488], [10.646, 0.049, 9.148], [3.265, 9.894, 9.045], [1.39, 0.752, 3.152], [5.766, 8.307, 11.044], [6.178, 0.166, 11.463], [4.02, 10.387, 5.335], [7.644, 9.215, 4.786]], "O": [[2.798, 5.875, 4.434], [4.048, 5.366, 9.311], [5.863, 5.372, 5.386], [0.763, 6.521, 11.402], [3.052, 8.057, 10.47], [9.924, 8.61, 5.394], [6.422, 5.082, 2.717], [1.861, 11.819, 5.161], [3.312, 1.744, 9.04], [3.555, 4.905, 1.985], [5.606, 5.134, 11.544], [5.325, 8.391, 4.718], [5.149, 2.38, 6.849], [7.993, 7.504, 11.493], [4.399, 10.534, 11.086], [2.074, 3.793, 11.141], [1.357, 3.53, 3.206], [10.147, 9.139, 9.298], [10.901, 2.023, 10.426], [6.27, 10.748, 5.949], [1.379, 6.794, 2.241], [5.419, 8.872, 8.797], [9.936, 10.921, 1.215], [7.527, 8.285, 6.95], [8.389, 1.057, 10.205], [10.053, 2.676, 1.036], [9.269, 10.695, 7.202], [4.369, 1.264, 0.882], [3.209, 8.681, 6.891], [8.227, 2.191, 7.562], [1.669, 2.995, 6.778], [11.215, 0.967, 7.205], [7.334, 10.119, 10.721], [5.076, 1.906, 3.444], [9.166, 4.179, 10.674], [10.621, 7.226, 7.376], [3.695, 11.199, 2.997], [10.773, 5.702, 1.317], [8.079, 3.595, 4.562], [6.092, 0.598, 8.903], [1.106, 11.431, 9.359], [6.374, 3.263, 9.426], [0.021, 9.742, 6.996], [0.248, 4.877, 9.02], [0.078, 10.208, 3.486], [6.514, 11.716, 1.971], [4.586, 7.68, 1.163], [8.289, 6.571, 4.298], [11.468, 8.697, 1.009], [8.67, 11.324, 4.187], [3.929, 11.59, 7.383], [0.921, 11.395, 1.206], [11.098, 5.874, 4.982], [7.477, 2.32, 0.549], [10.962, 1.233, 3.636], [8.931, 5.325, 6.785], [6.557, 5.877, 8.684]], "Ti": [[9.67, 6.633, 5.692], [2.043, 5.19, 2.959], [10.283, 9.087, 7.321], [9.172, 2.488, 11.305]]}}, "run_times": ["melt and quench on the learned potential PET-MAD-S 1.6 (with VASP's single points, to correct its pressure), 6 runs (97 to 102 atoms): 4,691 to 7,178 s each on 4 vCPUs (AMD EPYC, Intel Xeon).", "r²SCAN+rVV10 relaxation in VASP, 6 runs (97 to 102 atoms): 691 to 4,965 s each on 16 vCPUs (AMD EPYC, Intel Xeon).", "r²SCAN response to a field in VASP, 4 runs (97 to 102 atoms): 3,032 to 5,124 s each on 16 vCPUs (AMD EPYC).", "r²SCAN+rVV10 force constants in VASP, 4 runs (97 to 102 atoms): 1,294 to 2,365 s each on 16 vCPUs (AMD EPYC, Intel Xeon).", "r²SCAN+rVV10 elastic constants in VASP, 6 runs (97 to 102 atoms): 1,716 to 3,848 s each on 16 vCPUs (AMD EPYC, Intel Xeon).", "HSE06 levels in VASP, 4 runs (97 to 102 atoms): 331 to 604 s each on 16 vCPUs (AMD EPYC, Intel Xeon).", "r²SCAN optical spectrum in VASP, 4 runs (97 to 102 atoms): 1,351 to 1,920 s each on 16 vCPUs (AMD EPYC, Intel Xeon)."]}